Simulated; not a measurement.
{"formula": "Ta2RuAu", "space_group": "I4/mmm", "property": "plasma frequency and Fermi velocity", "method": {"name": "r²SCAN", "program": "The DFT code and BoltzTraP2 26.3.1", "known_error": "In our tests on 28 metals, its plasma frequencies missed the measured ones by 13% in the median and were mostly too high, most of all in the magnets Fe and FeSn, at 1.7 and 2.6 times the measured."}, "notes": ["BoltzTraP2 interpolated the bands from 278 irreducible k-points. The sums over the Fermi surface are at 300 K, without spin–orbit coupling. The plasma frequency is Drude's, unscreened. All electrons are taken to have one mean free path λ, which isn't calculated. Correlations that make electrons heavier are left out."], "structure": {"cell": {"a": 4.035, "c": 8}, "sites": [["Ta", "4d", 0, 0.5, 0.25], ["Ru", "2a", 0, 0, 0], ["Au", "2b", 0, 0, 0.5]], "relaxed_in": "r²SCAN", "starting_structure": "a calculated one from the Alexandria database"}, "values": {"plasma_frequency_eV": 6.11, "rms_fermi_velocity_1e5_m_per_s": 5.86, "resistivity_times_mean_free_path_1e-16_ohm_m2": 8.24, "lowest_plasma_frequency_eV": 5.84, "highest_plasma_frequency_eV": 6.24, "resistivity_times_mean_free_path_along_best_axis_1e-16_ohm_m2": 7.92, "resistivity_times_mean_free_path_along_worst_axis_1e-16_ohm_m2": 8.94}, "ground_state": {"method": "r²SCAN", "program": "dft", "energy_above_hull_meV_per_atom": 91, "magnetic_order": "none"}, "notes_on_the_results": {"notes": ["The plasma frequency is 6.24 eV in the ab plane and 5.84 along c, with a root mean square of 6.11. On their own k-mesh, these sums have 0.68 states per eV and atom at the Fermi level.", "The resistivity times λ is 7.92 × 10⁻¹⁶ Ω m² in the ab plane and 8.94 along c, with a harmonic mean of 8.24."]}, "run_times": {"this_property": ["r²SCAN single point with band energies, 3 runs (4 atoms, 800 k-points): from 12 s (bands at 105 k-points) to 16 s (bands at 278 k-points) on 4 vCPUs (AMD EPYC), summing to 40 s.", "BoltzTraP2, band interpolation and Boltzmann transport, 2 runs (4 atoms, 4 bands): 11 s (105 irreducible k-points) and 13 s (278 irreducible k-points) on 4 vCPUs (Intel Xeon).", "Together these used 4.3 vCPU-minutes."]}}